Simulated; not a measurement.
{"formula": "Rb2CoPdCl6", "space_group": "R-3m", "property": "orbital make-up of the electronic states", "method": {"name": "r²SCAN+U (U = 2.3 eV on Co), with Löwdin's projections of the states", "program": "our DFT code", "known_error": "In our tests on eleven compounds of Cr to Ni, VASP's U, which acts on other orbitals than our DFT code's, gave the d states 1 to 9 points more of the valence edge, in one made the lowest empty state another band's, and moved the d states' centre up by up to 0.4 eV and the anion's p down by up to 0.6 in the five where those were compared, while another choice of orbitals often changes a share by 10 to 60% of itself."}, "notes": ["Our DFT code projects the states on free atoms' orbitals, made orthogonal by Löwdin's method, and our own script averages over energy, so counts and shares are approximate.", "A shell's centre is the mean energy of the middle 80% of its filled states, over all its element's atoms, and its marks are the means around their 10% and 90% points. Its count includes its share of the bonds, so a formally empty shell has one too.", "Energies are from the valence-band top, and states are counted down to −12 eV, or −17 for Rb 4p and Cl 3p. A shell may have gaps between its marks, so its centre is a mean and needn't be a level. Weight in a distant band can pull a mark far out, and the centre too.", "The U lowers the filled states of the shell that it acts on and raises the empty ones, so these figures depend on its size.", "The shares of the highest filled and the lowest empty state are means over any states that are degenerate with them. Those within 0.3 eV can differ, since a flatter band nearby can outweigh that state.", "The rest of the states lies in shells that aren't named, such as most elements' outer s, or in no orbital, as between the atoms. Most metals' empty p shells aren't projected on, so their neighbours' counts and shares take in part of that weight.", "These states are calculated without spin–orbit coupling, which would split Rb 4p.", "The remaining notes are on the crystal's structure and ground state.", "r²SCAN+U can choose the wrong magnetic order, or give one to a crystal that really has none.", "With a U, an order of the d orbitals can distort a crystal far more than it really does."], "caution": "The crystal's structure or ground state is in some doubt; see the notes after the results.", "values": {"filled_shells": {"Rb 4p": {"electrons_per_atom": 6.0, "centre_eV": -9.12, "lower_mark_eV": -9.2, "upper_mark_eV": -9.1}, "Co 3d": {"electrons_per_atom": 7.3, "centre_eV": -3.36, "lower_mark_eV": -5.1, "upper_mark_eV": -1.0}, "Pd 4d": {"electrons_per_atom": 8.6, "centre_eV": -2.1, "lower_mark_eV": -4.3, "upper_mark_eV": -0.5}, "Cl 3p": {"electrons_per_atom": 5.6, "centre_eV": -2.12, "lower_mark_eV": -4.3, "upper_mark_eV": -0.8}}, "shares_within_0.3_eV_of_the_valence_band_top_percent": {"Cl 3p": 52, "Pd 4d": 33, "Co 3d": 11, "the rest": 4}, "shares_within_0.3_eV_of_the_conduction_band_bottom_percent": {"Pd 4d": 65, "Cl 3p": 18, "Co 3d": 1, "the rest": 17}, "shares_of_the_highest_filled_state_percent": {"Cl 3p": 63, "Pd 4d": 34, "the rest": 4}, "shares_of_the_lowest_empty_state_percent": {"Pd 4d": 68, "Cl 3p": 11, "the rest": 21}, "other_spins_edge_below_the_valence_band_top_eV": 0.43, "other_spins_edge_above_the_conduction_band_bottom_eV": 2.0, "top_and_bottom_have_opposite_spins": true}, "structure": {"cell": {"a": 7.03, "c": 17.151}, "sites": [["Rb", "6c", 0, 0, 0.2498], ["Co", "3a", 0, 0, 0], ["Pd", "3b", 0, 0, 0.5], ["Cl", "18h", 0.1644, 0.8356, 0.0815]], "relaxed_in": "r²SCAN+U (U = 2.3 eV on Co)", "starting_structure": "a calculated one from the Open Quantum Materials Database"}, "ground_state": {"method": "r²SCAN+U", "program": "our DFT code", "energy_above_hull_meV_per_atom": 46, "magnetic_order": "ferrimagnetic"}, "notes_on_the_results": {"notes": ["The highest energy at which Rb 4p holds most of the states is −9.05 eV, and the next band begins 3.50 eV above that.", "The remaining notes are on the crystal's structure and ground state.", "The crystal's structure is within 0.1 Å of space group Fm-3m.", "The crystal's relaxation began in space group Fm-3m with 10 atoms in the primitive cell, and didn't keep that symmetry.", "The electrons with a U may settle in several states, and this is the lowest that a search found in this cell.", "The crystal has moments on Pd, which has no U, and in our tests on such compounds the gap in r²SCAN+U was typically a third of HSE06's."]}, "run_times": {"this_property": ["Our DFT code, r²SCAN+U single point with density of states (10 atoms, 5×5×5 k-mesh, 10×10×10 k-mesh for the density of states, spin-polarised): 41 s on 16 vCPUs (Intel Xeon)."]}}